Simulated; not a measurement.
{"formula": "Ti3V2W(PO4)6", "space_group": "R3", "property": "electric field gradients and quadrupole couplings", "method": {"name": "r²SCAN+U (U = 1.4 eV on Ti, 1 eV on V and 3 eV on W)", "program": "dft", "known_error": "In our tests on 74 crystals, none a known magnet or with a U, 83 quadrupole couplings lay typically 10% from the measured ones, but small ones can be far off, and in four salts with nearly degenerate d orbitals Fe's Mössbauer splittings were mostly 1.6 to 3 times too large."}, "notes": ["The gradients are for atoms at rest. Vzz is the tensor's principal value of largest size. A coupling is the size of eQVzz/h, for the isotope's tabulated quadrupole moment Q (Stone, IAEA, INDC(NDS)-0833, 2021). A site's number counts its element's sites in the structure's order.", "Spin–orbit coupling is left out, which can move the gradients at and beside W. In our tests it moved some heavy elements' by next to nothing, and Bi's in Bi₂Se₃ by over half.", "We haven't compared a gradient at W with measurement, so the known error doesn't cover it.", "The gradients are those of the magnetic state, whose order, uneven filling of the orbitals or slight distortion can give a site a gradient or an asymmetry that the structure's symmetry forbids. Where it makes a site's atoms differ, the largest is given. An NQR line leaves out the hyperfine field of that order, which would split it.", "The remaining notes are on the crystal's structure and ground state.", "The gap in r²SCAN+U may be too narrow, but a U on Mo or W can also open a gap in a crystal that is really a metal.", "The magnetic orders were compared without spin–orbit coupling, which is strong on W, and can change which is lowest.", "r²SCAN+U can choose the wrong magnetic order, or give one to a crystal that really has none."], "caution": "The crystal's structure or ground state is in some doubt; see the notes after the results.", "values": {"sites": {"Ti1": {"Vzz_1e21_V_per_m2": -8.56, "asymmetry": 0.0, "isotope": "49Ti", "quadrupole_coupling_size_MHz": 51.1, "highest_NQR_line_MHz": 11.0}, "Ti2": {"Vzz_1e21_V_per_m2": -0.022, "asymmetry": 0.0, "isotope": "49Ti", "quadrupole_coupling_size_MHz": 0.13, "highest_NQR_line_MHz": 0.028}, "Ti3": {"Vzz_1e21_V_per_m2": 0.024, "asymmetry": 0.0, "isotope": "49Ti", "quadrupole_coupling_size_MHz": 0.141, "highest_NQR_line_MHz": 0.03}, "V1": {"Vzz_1e21_V_per_m2": -1.18, "asymmetry": 0.0, "Vzz_axis": "along c", "isotope": "51V", "quadrupole_coupling_size_MHz": 1.48, "highest_NQR_line_MHz": 0.318}, "V2": {"Vzz_1e21_V_per_m2": -0.48, "asymmetry": 0.0, "Vzz_axis": "along c", "isotope": "51V", "quadrupole_coupling_size_MHz": 0.603, "highest_NQR_line_MHz": 0.129}, "W": {"Vzz_1e21_V_per_m2": 3.6, "asymmetry": 0.0}, "P1": {"Vzz_1e21_V_per_m2": -1.98, "asymmetry": 0.47}, "P2": {"Vzz_1e21_V_per_m2": -2.39, "asymmetry": 0.51}, "O1": {"Vzz_1e21_V_per_m2": 9.58, "asymmetry": 0.61, "isotope": "17O", "quadrupole_coupling_size_MHz": 5.93, "highest_NQR_line_MHz": 1.67}, "O2": {"Vzz_1e21_V_per_m2": 9.63, "asymmetry": 0.05, "isotope": "17O", "quadrupole_coupling_size_MHz": 5.96, "highest_NQR_line_MHz": 1.79}, "O3": {"Vzz_1e21_V_per_m2": 9.96, "asymmetry": 0.63, "isotope": "17O", "quadrupole_coupling_size_MHz": 6.17, "highest_NQR_line_MHz": 1.73}, "O4": {"Vzz_1e21_V_per_m2": 10.4, "asymmetry": 0.2, "isotope": "17O", "quadrupole_coupling_size_MHz": 6.42, "highest_NQR_line_MHz": 1.91}, "O5": {"Vzz_1e21_V_per_m2": 9.41, "asymmetry": 0.02, "isotope": "17O", "quadrupole_coupling_size_MHz": 5.83, "highest_NQR_line_MHz": 1.75}, "O6": {"Vzz_1e21_V_per_m2": 9.81, "asymmetry": 0.03, "isotope": "17O", "quadrupole_coupling_size_MHz": 6.07, "highest_NQR_line_MHz": 1.82}, "O7": {"Vzz_1e21_V_per_m2": 9.55, "asymmetry": 0.49, "isotope": "17O", "quadrupole_coupling_size_MHz": 5.91, "highest_NQR_line_MHz": 1.7}, "O8": {"Vzz_1e21_V_per_m2": 9.44, "asymmetry": 0.64, "isotope": "17O", "quadrupole_coupling_size_MHz": 5.84, "highest_NQR_line_MHz": 1.64}}}, "structure": {"cell": {"a": 8.655, "c": 20.748}, "sites": [["Ti", "3a", 0, 0, 0], ["Ti", "3a", 0, 0, 0.2114], ["Ti", "3a", 0, 0, 0.5043], ["V", "3a", 0, 0, 0.3569], ["V", "3a", 0, 0, 0.8604], ["W", "3a", 0, 0, 0.7202], ["P", "9b", 0.0074, 0.7104, 0.1074], ["P", "9b", 0.0389, 0.3685, 0.2753], ["O", "9b", 0.0086, 0.1758, 0.2774], ["O", "9b", 0.0254, 0.8278, 0.1656], ["O", "9b", 0.0218, 0.8266, 0.7876], ["O", "9b", 0.1308, 0.4543, 0.3373], ["O", "9b", 0.1313, 0.6675, 0.7121], ["O", "9b", 0.1527, 0.4742, 0.2167], ["O", "9b", 0.1654, 0.4771, 0.5995], ["O", "9b", 0.1713, 0.6835, 0.1027]], "relaxed_in": "r²SCAN+U (U = 1.4 eV on Ti, 1 eV on V and 3 eV on W)", "starting_structure": "a calculated one from the Materials Project"}, "ground_state": {"method": "r²SCAN+U", "program": "dft", "energy_above_hull_meV_per_atom": 27, "magnetic_order": "ferrimagnetic", "kind_of_order_is_decided_in_this_method": false}, "notes_on_the_results": {"notes": ["By Löwdin's projections, V1's d orbitals hold 3.43 electrons, and dxy + dx²−y² − (dxz + dyz)/2 − dz² is +0.18, with z along the axis of Vzz; V2's d orbitals hold 3.48 electrons, and dxy + dx²−y² − (dxz + dyz)/2 − dz² is +0.07, with z along the axis of Vzz. These counts move charge from anions to cations, so they compare only between sites with like neighbours, and to about 0.03 electron. A positive imbalance makes Vzz more positive, but uneven p orbitals, which aren't counted, often outweigh it.", "The remaining notes are on the crystal's structure and ground state.", "The lowest calculated mixture of competing phases rests on the fitted energy of W, with which that metal's compounds are usually off by 0.1 eV for each of its atoms, and seldom by over 0.3. Alloys and other metal-rich compounds of W are left out in r²SCAN+U, and one of them might lower the mixture.", "The magnetic order is undecided, since the lowest states are too close to rank with confidence.", "The electrons with a U may settle in several states, and this is the lowest that a search found in this cell."]}, "run_times": {"this_property": ["r²SCAN+U single point with electric field gradients (36 atoms, 108 k-points, spin-polarised): 65 s on 16 vCPUs (AMD EPYC).", "r²SCAN+U single point (36 atoms, 108 k-points, spin-polarised): 87 s on 16 vCPUs (AMD EPYC).", "Together these used 41 vCPU-minutes."]}}